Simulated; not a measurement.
{"formula": "Ti2Pd9Au", "space_group": "P4/mmm", "property": "relaxed structure and formation energy", "method": {"name": "r²SCAN", "program": "dft", "known_error": "On alloys and other crystals with few anions or none in our tests, it missed measured formation enthalpies by 0.05 eV per atom and volumes by 1.5% on average. Its competing phases and elements may have used any of our builds. Put on one zero, their energies agreed within 0.13 meV per atom in nine of ten, but about one magnetic run in fifty ended in another state."}, "notes": ["A learned potential took the relaxation's first steps, and DFT finished it. No distortion of lower symmetry was looked for, except any that an order of spins or orbitals brings, so the crystal may be unstable against one.", "The values with spin–orbit coupling rest on a further run, with no atom moved. All the others leave it out.", "The hull is built from a list of measured and predicted phases of these elements, in the same method. Most of those were relaxed by a learned potential and then loosely by DFT, which in a few left the potential's cell as it was.", "In our tests the cohesive energies of 22 transition metals missed by 0.4 eV per atom on average, and a compound carries its elements' errors in proportion.", "The states at the Fermi level are averaged over about 0.1 eV.", "A label such as Pd1 counts that element's sites, in the structure's order.", "The formation energy is relative to ω-Ti (lower in r²SCAN than its usual form), fcc Pd (ferromagnetic in r²SCAN, unlike the real metal; the moments lower that metal by about 10 meV per Pd atom) and fcc Au.", "Our list of phases has no other structure of this formula, so none was compared."], "structure": {"cell": {"a": 3.916, "c": 11.779}, "sites": [["Ti", "2g", 0, 0, 0.3302], ["Pd", "1c", 0.5, 0.5, 0], ["Pd", "2e", 0, 0.5, 0.5], ["Pd", "2h", 0.5, 0.5, 0.3385], ["Pd", "4i", 0, 0.5, 0.1771], ["Au", "1a", 0, 0, 0]], "relaxed_in": "r²SCAN", "before_relaxation": {"source": "a calculated one from the Alexandria database", "space_group": "P4/mmm", "cell": {"a": 3.953, "c": 11.872}, "sites": [["Ti", "2g", 0, 0, 0.3301], ["Pd", "1c", 0.5, 0.5, 0], ["Pd", "2e", 0, 0.5, 0.5], ["Pd", "2h", 0.5, 0.5, 0.3383], ["Pd", "4i", 0, 0.5, 0.177], ["Au", "1a", 0, 0, 0]]}}, "values": {"formation_energy_eV_per_atom": -0.499, "energy_above_hull_meV_per_atom": 0, "cohesive_energy_eV_per_atom": 4.64, "band_gap_eV": 0.0, "states_at_fermi_level_per_eV_per_atom": 0.47, "unenhanced_sommerfeld_coefficient_mJ_per_K2_per_mol_of_atoms": 1.11, "density_g_per_cm3": 11.5, "volume_Å3_per_atom": 15.05, "magnetic_order": "none", "formation_energy_with_spin_orbit_eV_per_atom": -0.498, "band_gap_with_spin_orbit_eV": 0.0, "states_at_fermi_level_with_spin_orbit_per_eV_per_atom": 0.47, "dimensions_of_bonding": 3, "is_polar": false, "nearest_neighbours_Å": {"Ti–Pd": 2.66, "Pd–Pd": 2.73, "Pd–Au": 2.77}, "neighbours": {"Ti": "12 Pd (4 at 2.66, 4 at 2.77 and 4 at 2.80 Å) [cuboctahedron]", "Pd1": "4 Au at 2.77 Å and 8 Pd at 2.86 Å [cuboctahedron]", "Pd2": "8 Pd (4 at 2.73 and 4 at 2.77 Å) and 4 Ti at 2.80 Å [cuboctahedron]", "Pd3": "8 Pd at 2.73 Å and 4 Ti at 2.77 Å [cuboctahedron]", "Pd4": "2 Ti at 2.66 Å, 8 Pd (2 at 2.73, 4 at 2.77 and 2 at 2.86 Å) and 2 Au at 2.86 Å [cuboctahedron]", "Au": "12 Pd (4 at 2.77 and 8 at 2.86 Å) [cuboctahedron]"}, "shortest_distances_of_other_pairs_Å": {"Ti–Au": 3.89, "Ti–Ti": 3.92, "Au–Au": 3.92}, "lowest_mixture_of_other_formulas": [{"formula": "TiPd5", "space_group": "Cmmm", "share_of_atoms": 0.4, "formation_energy_eV_per_atom": -0.491, "structure_is_by_analogy": true}, {"formula": "Ti4Pd15Au", "space_group": "P4/mmm", "share_of_atoms": 0.333, "formation_energy_eV_per_atom": -0.567, "structure_is_from": "Alexandria"}, {"formula": "TiPd5Au2", "space_group": "I4/mmm", "share_of_atoms": 0.267, "formation_energy_eV_per_atom": -0.4, "structure_is_by_analogy": true}], "energy_above_that_mixture_meV_per_atom": -7}, "notes_on_the_results": {"notes": ["The relaxed crystal is itself among the listed phases, one from Alexandria.", "No lower state came from starting with parallel spins."]}, "run_times": {"relaxation_and_ground_state": ["The learned potential PET-MAD, first guess at the structure, which DFT may not use (12 atoms): 18 s on 4 vCPUs (AMD EPYC).", "r²SCAN single point, 5 runs (12 atoms): from 12 s (50 k-points, spin-polarised) to 20 s (486 k-points) on 4 vCPUs (AMD EPYC), summing to 79 s.", "r²SCAN relaxation (12 atoms, 196 k-points, 5 steps): 10 s on 16 vCPUs (AMD EPYC).", "r²SCAN single point with band energies (12 atoms, 256 k-points, bands at 126 k-points): 10 s on 16 vCPUs (AMD EPYC).", "r²SCAN single point with density of states (12 atoms, 128 k-points, 1,024-point k-mesh for the density of states): 13 s on 16 vCPUs (AMD EPYC).", "r²SCAN+SOC single point with density of states (12 atoms, 128 k-points, 1,024-point k-mesh for the density of states): 35 s on 16 vCPUs (AMD EPYC).", "Together these used 25 vCPU-minutes."]}}